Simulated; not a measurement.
{"formula": "NbC", "space_group": "Fm-3m", "property": "relaxed structure and ground state", "method": {"name": "r²SCAN+D4", "program": "dft", "in_general": "The crystal is relaxed with density functional theory in a plane-wave PAW code, using r²SCAN+D4, with spin. That is r²SCAN, a meta-GGA functional, with the D4 correction for dispersion forces. DFT starts from a learned potential's guess (PET-MAD or PET-OMat) where that lies near the starting structure, and from the starting structure too where the guess goes far. A few collinear magnetic orders are tried wherever a moment survives, and the relaxation keeps the starting symmetry unless such an order lowers it. All this is at 0 K, for perfectly ordered crystals, without zero-point energy, spin–orbit coupling or a Hubbard U. D4 adds an attraction between pairs of atoms, whose strength goes by their elements, their numbers of neighbours and their estimated charges, and a term for triples. For many elements the pairs' strength can change abruptly with the number of neighbours, which put steps of up to 40 meV per atom in the energies of their measured crystals as we scaled the cells. Such steps turned up with Be, Na, Mg, K, Ca, Cr, Mn, Fe, Co, Ni, Rb, Sr, Tc, Ru, Pd, In, Sn, Cs, Ba, Eu, Re, Os, Tl and Pb, though seldom with some of them. Smaller ones, of up to about 7 meV per atom, also turned up with some of the other elements, most often Mo and W."}, "structure": {"cell": {"a": 4.473}, "sites": [["Nb", "4a", 0, 0, 0], ["C", "4b", 0.5, 0.5, 0.5]], "relaxed_in": "r²SCAN+D4", "starting_structure": "a measured one from the Crystallography Open Database", "before_relaxation": {"space_group": "Fm-3m", "cell": {"a": 4.469}, "sites": [["Nb", "4a", 0, 0, 0], ["C", "4b", 0.5, 0.5, 0.5]]}}, "values": {"volume_Å3_per_atom": 11.19, "density_g_per_cm3": 7.79, "formation_energy_eV_per_atom": -0.666, "band_gap_eV": 0.0, "magnetic_order": "none"}, "measured": ["Measured at an unlisted temperature: a = 4.469 Å (Wyckoff, Crystal Structures, volume 1, 1963; COD 9008682). The relaxed volume is 0.3% larger."], "notes_on_the_results": {"notes": ["Relaxed NbC: space group Fm-3m, 2 atoms in the primitive cell, 11.19 Å³ per atom, 7.79 g/cm³", "Neighbours: Nb has 6 C at 2.24 Å and 12 Nb at 3.16 Å [NbC₆ octahedron]. C has 6 Nb at 2.24 Å.", "Formation energy: −0.666 eV per atom, from bcc Nb (space group Im-3m) and graphite (space group P6_3/mmc).", "Magnetism: no moments. No lower state came from starting with parallel spins.", "Band gap (r²SCAN+D4): none, so it is a metal. The density of states at the Fermi level, averaged over about 0.1 eV, is 0.35 per eV per atom."]}, "run_times": {"this_calculation": ["r²SCAN+D4 single point, 4 runs (2 atoms): from 1 s (13×13×13 k-mesh, light settings) to 6 s (13×13×13 k-mesh, spin-polarised, light settings) on 4 vCPUs, summing to 14 s.", "r²SCAN+D4 relaxation, 2 runs (2 atoms): 4 s (21×21×21 k-mesh, 2 steps) and 18 s (16×16×16 k-mesh, 5 steps) on 4 vCPUs.", "r²SCAN+D4 single point with band energies (2 atoms, 2,000 k-points, bands at 298 k-points): 7 s on 4 vCPUs (Intel Xeon).", "Together these used 2.9 vCPU-minutes."]}}